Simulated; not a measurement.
{"formula": "Ca5Zn3", "space_group": "I4/mcm", "property": "Bader charges", "method": {"name": "r²SCAN, with Bader's analysis of the density", "program": "our DFT code", "known_error": "In our tests on over 100 crystals, our DFT code's and VASP's mean charges of an element differed by 0.01 e in the median, and by about 0.3 e at most, in perchlorates, where our DFT code's match a calculation with all the electrons."}, "notes": ["Sites are numbered by element in the order of the structure's list, and are given only where an element's atoms differ by 0.05 e or more.", "A Bader charge is not an oxidation state: in a salt it's usually smaller, and in an alloy it also counts how the atoms share the space.", "Our own script averages the atoms' charges, and gives any maximum of the density on a bond between two like atoms of a non-metal or metalloid to those atoms."], "caution": "Some of these results are doubtful; see the notes after them.", "structure": {"cell": {"a": 7.784, "c": 15.521}, "sites": [["Ca", "4c", 0, 0, 0], ["Ca", "16l", 0.1735, 0.6735, 0.1471], ["Zn", "4a", 0, 0, 0.25], ["Zn", "8h", 0.3868, 0.8868, 0]], "relaxed_in": "r²SCAN", "starting_structure": "a calculated one from the Materials Project"}, "values": {"mean_charges_e": null}, "ground_state": {"method": "r²SCAN", "program": "our DFT code", "energy_above_hull_meV_per_atom": 0, "magnetic_order": "ferromagnetic"}, "notes_on_the_results": {"notes": ["A run for this analysis departs from the ground state's: a moment differs by 0.41 μB. So one of the two isn't converged, or they are in different states. For that reason its figures, which follow, don't count as the crystal's values.", "Bader charges, in e, as each element's mean: Ca +1.23 and Zn −2.05.", "Where an element's atoms differ, their charges by site are: Ca1 +1.19, Ca2 +1.24, Zn1 −2.71 and Zn2 −1.73.", "The atoms' regions have mean volumes, in Å³, of: Ca 18.4 and Zn 47.7.", "The remaining notes are on the crystal's structure and ground state.", "DFT often gives a metal weak moments that the real one lacks, so this one's may not be real."]}, "run_times": {"this_property": ["Our DFT code, r²SCAN single point with Bader charges, 2 runs (16 atoms, 200 k-points, spin-polarised): 43 to 54 s each on 16 vCPUs (AMD EPYC)."]}}